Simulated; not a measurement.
{"formula": "TaNb6Ge", "space_group": "R-3m", "property": "plasma frequency and Fermi velocity", "method": {"name": "r²SCAN", "program": "The DFT code and BoltzTraP2 26.3.1", "known_error": "In our tests on 28 metals, its plasma frequencies missed the measured ones by 13% in the median and were mostly too high, most of all in the magnets Fe and FeSn, at 1.7 and 2.6 times the measured."}, "notes": ["BoltzTraP2 interpolated the bands from 1030 irreducible k-points. The sums over the Fermi surface are at 300 K, without spin–orbit coupling. The plasma frequency is Drude's, unscreened. All electrons are taken to have one mean free path λ, which isn't calculated. Correlations that make electrons heavier are left out."], "structure": {"cell": {"a": 4.629, "c": 22.765}, "sites": [["Ta", "3a", 0, 0, 0], ["Nb", "6c", 0, 0, 0.1239], ["Nb", "6c", 0, 0, 0.2469], ["Nb", "6c", 0, 0, 0.376], ["Ge", "3b", 0, 0, 0.5]], "relaxed_in": "r²SCAN", "starting_structure": "a calculated one from the Alexandria database"}, "values": {"plasma_frequency_eV": 3.95, "rms_fermi_velocity_1e5_m_per_s": 3.78, "resistivity_times_mean_free_path_1e-16_ohm_m2": 12.5, "lowest_plasma_frequency_eV": 3.83, "highest_plasma_frequency_eV": 4.2, "resistivity_times_mean_free_path_along_best_axis_1e-16_ohm_m2": 12.2, "resistivity_times_mean_free_path_along_worst_axis_1e-16_ohm_m2": 12.7}, "ground_state": {"method": "r²SCAN", "program": "dft", "energy_above_hull_meV_per_atom": 91, "magnetic_order": "none"}, "notes_on_the_results": {"notes": ["The plasma frequency is 3.83 eV in the ab plane and 4.20 along c, with a root mean square of 3.95. On their own k-mesh, these sums have 0.74 states per eV and atom at the Fermi level.", "The resistivity times λ is 12.7 × 10⁻¹⁶ Ω m² in the ab plane and 12.2 along c, with a harmonic mean of 12.5."]}, "run_times": {"this_property": ["r²SCAN single point with band energies, 2 runs (8 atoms, 392 k-points): 19 s (bands at 58 k-points) and 22 s (bands at 144 k-points) on 4 vCPUs (Intel Xeon).", "r²SCAN single point with band energies, 5 runs (8 atoms, 392 k-points): from 13 s (bands at 320 k-points) to 27 s (bands at 1,030 k-points) on 16 vCPUs (Intel Xeon), summing to 1.7 min.", "BoltzTraP2, band interpolation and Boltzmann transport, 4 runs (8 atoms): from 4 s (6 bands, 58 irreducible k-points) to 8 s (7 bands, 1,030 irreducible k-points) on 4 vCPUs (AMD EPYC), summing to 22 s.", "Together these used 32 vCPU-minutes."]}}